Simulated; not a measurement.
{"formula": "Rb3SrCe2S6", "space_group": "C2/m", "property": "plasma frequency and Fermi velocity", "method": {"name": "r²SCAN+rVV10", "program": "The DFT code and BoltzTraP2 26.3.1", "known_error": "In our tests on 28 metals, its plasma frequencies missed the measured ones by 13% in the median and were mostly too high, most of all in the magnets Fe and FeSn, at 1.7 and 2.6 times the measured."}, "notes": ["BoltzTraP2 interpolated the bands from 1262 irreducible k-points. The sums over the Fermi surface are at 300 K, without spin–orbit coupling, averaged over magnetic domains. The plasma frequency is Drude's, unscreened. All electrons are taken to have one mean free path λ, which isn't calculated. Correlations that make electrons heavier are left out.", "These are the figures of the magnetic order that is given, and can change much with that order.", "Where Ce's 4f states lie at the Fermi level, their correlation can make the real velocity and plasma frequency far lower.", "The remaining notes are on the crystal's structure and ground state.", "r²SCAN leaves the 4f electron of trivalent Ce at the Fermi level, which can make an insulator a metal. A partly filled 4f shell has several states in r²SCAN, and a calculation can end in one that is up to 0.1 eV per atom above the lowest.", "r²SCAN+rVV10 can give a metal moments that are too large, or that the real one lacks, and can choose the wrong order."], "caution": "Some of these results are doubtful; see the notes after them.", "values": {"plasma_frequency_eV": 0.12, "rms_fermi_velocity_1e5_m_per_s": 0.1, "resistivity_times_mean_free_path_1e-16_ohm_m2": 412, "lowest_plasma_frequency_eV": 0.01, "highest_plasma_frequency_eV": 0.18, "resistivity_times_mean_free_path_along_best_axis_1e-16_ohm_m2": 185, "resistivity_times_mean_free_path_along_worst_axis_1e-16_ohm_m2": null}, "structure": {"cell": {"a": 7.324, "b": 12.677, "c": 7.965, "beta": 107.86}, "sites": [["Rb", "2a", 0, 0, 0], ["Rb", "4g", 0, 0.3388, 0], ["Sr", "2d", 0, 0.5, 0.5], ["Ce", "4h", 0, 0.1673, 0.5], ["S", "4i", 0.2135, 0, 0.6969], ["S", "8j", 0.2426, 0.3235, 0.6989]], "relaxed_in": "r²SCAN+rVV10", "starting_structure": "a calculated one from the Alexandria database"}, "ground_state": {"method": "r²SCAN+rVV10", "program": "dft", "energy_above_hull_meV_per_atom": 0, "magnetic_order": "antiferromagnetic", "kind_of_order_is_decided_in_this_method": false}, "notes_on_the_results": {"notes": ["The plasma frequency is 0.18 eV along b, 0.10 along a and 0.01 normal to the ab plane, with a root mean square of 0.12. On their own k-mesh, these sums have 1.43 states per eV and atom at the Fermi level.", "The resistivity times λ is 185 × 10⁻¹⁶ Ω m² along b, 547 along a and 22000 normal to the ab plane, with a harmonic mean of 412. A product of over 999 isn't given as a value, since it is only rough, and the k-mesh's noise can make it far too low.", "A plasma frequency under 0.2 eV may be mostly the k-mesh's noise.", "The remaining notes are on the crystal's structure and ground state.", "The magnetic order is undecided, since the states that were compared may fill their orbitals differently.", "The ground state's Fermi level lies less than 0.1 eV above a gap of about 1.3 eV, with 2 electrons between them for every 24 atoms, and less than 0.1 eV below a gap of about 0.6 eV, with 2 holes between them for every 24 atoms."]}, "run_times": {"this_property": ["r²SCAN+rVV10 single point with band energies, 9 runs (24 atoms, 144 k-points, spin-polarised): from 1.7 min (bands at 62 k-points) to 6.8 min (bands at 320 k-points) on 16 vCPUs, summing to 35 min.", "BoltzTraP2, band interpolation and Boltzmann transport, 4 runs (24 atoms, 4 bands): from 2 s (62 irreducible k-points) to 6 s (1,262 irreducible k-points) on 4 vCPUs (AMD EPYC), summing to 13 s.", "Together these used 9.4 vCPU-hours."]}}